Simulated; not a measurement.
{"film": "amorphous In–Ga oxide (In:Ga = 1:5)", "defect": "one added H", "series": "Added H atoms in amorphous In–Ga oxide (In:Ga = 1:5), from site to site", "method": "Plane-wave PAW DFT in our DFT code, at the one k-point (¼, ¼, ¼) and at the film's own fixed lattice. r²SCAN found the structures, with the middle of a smooth cutoff at 330 eV in the searches and then at 540 eV. HSE06, DD-PBE0 and HISS are single points at those structures, at 510 eV. DD-PBE0 has 1/ε∞ = 0.298 of exact exchange, by the film's calculated ε∞, and HISS is a double range-separated hybrid. An even number of electrons was relaxed without spin, and then tested for a lower magnetic state in r²SCAN, but in the hybrids only at saddles with a narrow gap. \"HSE06, relaxed\" is no single point, but has each structure converged again in HSE06. At each charge DFT relaxed starting structures about the site, and for a full shell that stayed there a learned potential proposed more. The lowest form at the site was taken, which needn't be the lowest in the cell. Where hops were searched, it then settled, step by step, into any lower minimum that it reaches with its electrons kept, either over less than 0.2 eV or, if that minimum is no hop away, by a way no higher than its lowest hop. Values are for the settled form unless they say otherwise. H was searched throughout one sphere, of radius 3.5 Å about an O, so its forms lie at different places. At +1 it's a hydroxyl. At −1 it was searched as H⁻ on metal, and separately as a hydroxyl beside two electrons that metals trap within 4.2 Å of the H, and a level takes the lower of those in each method unless it says otherwise. That second search mostly began by drawing two metals together as the O between them made way. It had no learned potential, hops or settling, so how fast its form arises is unknown, and charge 0 wasn't started from it. A formation energy has the Fermi level at the conduction edge, counts O from ½O₂ and H from ½H₂ at rest, and has Kumagai and Oba's correction for a charge's images. A level (q/q′) is the Fermi level at which those charges tie. Levels are counted from the same method's conduction edge in the perfect cell, with its atoms at rest, so a negative one is in the gap and a positive one in the band. That edge is at Γ, from a 2×2×2 mesh. Electrons that spread over more than a quarter of the atoms are the band's, and give no value. Atoms' shares and charges, lengths and harmonic wavenumbers are r²SCAN's. A free energy adds the ideal gas and three modes for each atom that comes or goes, and no other change in the film's vibrations or edges. To see whether the glass itself had relaxed, each full shell's form was undone, with any missing O put back in the best of up to 25 holes. A form one hop away wasn't, and may include such a gain. It's the end of one of the lowest few hops, and others may end lower. In, Ga and Zn count as bonded to O within 2.65, 2.35 and 2.5 Å, and to H within 2.45, 2.2 and 2.25. A bond to O is broken or made if it passes that by 0.15 Å on both sides. Coordinates are in Å from the O, the vacant site, the H or the middle of two H.", "film's_making": "The film is modelled by 8 cubic, periodic and stoichiometric cells of 180 atoms, with no surface and no hydrogen of their own. A learned potential cooled each from a melt, at 10 K/ps from 1,900 to 700 K, at no pressure. r²SCAN relaxed the cells to zero pressure, though a cube keeps a shear stress of about 1 GPa, and aged them: it put a vacancy (neutral, and +2) or a proton at each O, or a hydride beside each metal atom, relaxed, undid that and relaxed again, and kept any form that was over 0.04 eV lower with no O–O or metal–metal bond. A wider search can still find lower ones. A sputtered or ALD film isn't made so, and its structure may differ.", "known_errors": "At 34 sites r²SCAN's search was repeated with twice the effort and another seed. Of their 60 forms, 49 kept their energy within 0.05 eV. Seven came out lower, by up to 0.4 eV (about 30% of r²SCAN's gap), and four higher, by up to 0.75. Forms in five compositions were relaxed again in cells eight times as large, in r²SCAN at the lower cutoff and with no new search. Some bare vacancies then gave their electrons to the band, and fell by 0.4 to 1.5 eV (30% of r²SCAN's gap or more), so the small cell can hold forms that a film wouldn't. They were all three neutral ones whose filled level lay within 0.3 eV of the conduction edge, three of 13 from there to 0.7, and seven of nine at +1 within 0.6, but none of 13 deeper forms. With electrons kept at the defect, 39 levels moved by 0.05 eV (root mean square; 4% of that gap), and 81 formation energies by 0.06, but 20 others, in which more than five atoms move over 0.5 Å, by 0.18 (15%). At the same structures, 16 r²SCAN levels differed in VASP by 0.04 eV, and 40 formation energies by 0.07 (root mean squares; 3 and 5% of the gap). From each method's conduction edge, 29 levels lay on average 0.57 eV higher in r²SCAN than in the RPA with G₀W₀'s edge, and 0.40 higher in HSE06 (19 and 14% of G₀W₀'s gap). DD-PBE0's and HISS's differed from the RPA's by 2 and 5% of it (root mean squares), though their gaps are 17% wider. Those tests were made before the hydroxyl was searched at −1. With about twice the starts its energy stayed within 0.05 eV at 17 of 24 sites, fell at six, by up to 0.3 eV (about 25% of r²SCAN's gap), and rose at one, by 0.4. A site then also starts from the whole cell's other minima, which lowered about one in eight, by a median of 0.3 eV and up to 1.2. Others may be missed by as much. In cells eight times as large, 20 forms with two electrons trapped beside one H were relaxed again too. Five of the nine whose filled level lay over r²SCAN's conduction edge or within 0.3 eV of it gave them to the band, but none of 11 deeper ones. With their electrons kept, their levels moved by 0.05 eV (root mean square; 3% of r²SCAN's gap). With the hydroxyl, 13 r²SCAN levels differed in VASP by 0.02 eV (2% of the gap), and 11 lay on average 0.57 eV over the RPA's, HSE06's 0.36 over, DD-PBE0's 0.04 under and HISS's 0.06 over (19, 12, 1 and 2% of G₀W₀'s gap). The correction for images puts its whole charge at the H, which by a model of two point charges lowers its level by about 0.02 eV.", "lab_check": "We found no measured thermodynamic level or formation energy of this defect in an amorphous film, so those and their trends with composition are unchecked. r²SCAN and HSE06 make H a shallow donor in crystalline ZnO, In₂O₃ and β-Ga₂O₃, as H or muonium is observed to be, while DD-PBE0 and HISS put its (+1/−1) level 0.3 eV under β-Ga₂O₃'s conduction edge. In dense amorphous InGaZnO₄ each method makes the lowest H⁺ stabler than the lowest H⁻ up to the conduction edge, in all eight cells, and in HSE06 no neutral atom was stable at any of 58 sites, as measured carriers and muons imply. A hydroxyl beside two trapped electrons, which was searched after that check, is stabler than the cell's lowest H⁺ at the edge in one of them in DD-PBE0 and HISS, and in none in r²SCAN or HSE06. With no bar set, H⁻'s filled level there (at the 50 or so sites where it stood out from the valence band) was on average 27% shallower in HSE06 than a measured state that grows with H but may be OH's, and 3 to 6% deeper in HISS and DD-PBE0. Five of hydrogen's harmonic wavenumbers in crystalline ZnO and In₂O₃ were 5.3% from measured ones in r²SCAN (root mean square, with the stretches' anharmonicity taken out), which just misses our bar of 5%. HSE06's gap of amorphous InGaZnO₄ is 21% under measured ones, and DD-PBE0's and HISS's are 8 to 9% over.", "cell": {"atoms": "In12 Ga60 O108", "side_Å": 12.96, "film's_density_g/cm³": 5.5}, "site": "cell 5, site 128, an O that was chosen at random, apart from its cell's others", "cell's_gap_eV": {"r²SCAN": 2.15, "HSE06": 3.26, "DD-PBE0": 4.45, "HISS": 4.27, "HSE06, relaxed": 3.32}, "calculated_static_permittivity_in_the_correction": 11.8, "charges": [{"charge": "+1", "starting_structures": "63, of which 18 went to another place or bonding", "hydrogen_is": "a hydroxyl", "hydrogen": [{"nearest_O_Å": 0.974, "next_O_Å": 2.08, "between_those_O_Å": 2.86, "nearest_O's_metals": "Ga at 1.94 Å (5 O), Ga at 2.02 Å (5 O)", "Bader_charge_e": 0.61}], "from_the_chosen_site_Å": 3.3, "film's_change": {"furthest_move": "In by 1.36 Å", "move_over_0.5_Å": "1 In, 1 Ga and 1 O", "bonds_broken": "2 In–O and 2 Ga–O", "bonds_made": "1 In–O and 2 Ga–O"}, "atoms_within_3.5_Å_xyz": "H 0.00 0.00 0.00; O -0.77 0.33 -0.50; O 1.36 0.79 1.36; O 2.10 -0.87 -0.56; Ga -0.34 2.31 -0.54; Ga -2.44 0.41 0.50; O 1.11 2.03 -1.61; Ga 2.82 0.86 0.06; In 1.33 -0.91 2.50; O -0.54 -1.74 2.36; O -1.86 2.24 0.76; Ga 1.58 -1.45 -2.18; O -2.80 -1.44 0.32; O -0.12 -2.07 -2.44; In -1.80 -2.37 -1.23", "H's_wavenumbers_cm⁻¹": [3605, 949, 626], "formation_energy_eV": {"r²SCAN": -0.47, "HSE06": -0.3, "DD-PBE0": 0.17, "HISS": 0.03, "HSE06, relaxed": -0.25}, "of_which_the_images'_correction_in_r²SCAN_eV": 0.1, "to_add_for_a_free_energy_eV": {"for its H, against 0.05 bar of H₂": {"100 °C": 0.44}}}, {"charge": "0", "searched_without": "any start from the hydroxyl beside trapped electrons, which with one electron may be a form too, and the lowest", "starting_structures": "2, of which 2 gave electrons to the conduction band", "no_form": "r²SCAN found none here, and the hybrids weren't tried."}, {"charge": "−1", "searched_as": "H⁻ on metal", "starting_structures": "45, of which 11 went to another place or bonding and 5 gave electrons to the conduction band", "hydrogen_is": "H on metal", "hydrogen": [{"nearest_O_Å": 2.294, "its_metals": "In at 1.78 Å (4 O), In at 1.96 Å (5 O)", "Bader_charge_e": -0.43}], "from_the_chosen_site_Å": 2.66, "film's_change": {"furthest_move": "O by 0.89 Å", "move_over_0.5_Å": "5 O, 3 Ga and 1 In", "bonds_broken": "1 In–O and 4 Ga–O", "bonds_made": "6 Ga–O"}, "atoms_within_3.5_Å_xyz": "H 0.00 0.00 0.00; In 0.50 1.12 1.30; In -1.69 0.22 -0.97; O -1.56 -1.68 0.04; O 1.87 1.39 -0.76; O -1.17 0.37 2.29; O 1.86 -1.85 -0.20; O -0.38 0.14 -2.63; O -1.22 2.37 -0.43; Ga -1.47 -1.45 1.84; Ga 1.30 0.80 -2.36; O 2.10 -0.19 2.01; In 3.20 0.03 0.18; O 1.01 3.06 1.15; O -3.34 0.74 0.15; Ga 1.52 -2.80 1.31; O 0.01 -2.52 2.39", "H's_wavenumbers_cm⁻¹": [1687, 982, 823], "highest_filled_Kohn–Sham_level_with_over_8%_on_H,_where_near_or_over_the_valence_edge_eV": {"r²SCAN": -1.73, "HSE06": -2.68, "DD-PBE0": -3.81, "HISS": -3.54, "HSE06, relaxed": -2.73}, "formation_energy_eV": {"r²SCAN": 1.28, "HSE06": 0.91, "DD-PBE0": 0.33, "HISS": 0.27, "HSE06, relaxed": 0.89}, "of_which_the_images'_correction_in_r²SCAN_eV": 0.07, "a_lower_form_one_hop_away": {"hop": "H moves among the metals", "barrier_in_r²SCAN_eV": 0.33, "formation_energy_eV": {"r²SCAN": 1.23, "HSE06": 1.09, "DD-PBE0": 0.61, "HISS": 0.82, "HSE06, relaxed": 1.04}}}, {"charge": "−1", "searched_as": "a hydroxyl beside two trapped electrons", "starting_structures": "99, of which 30 gave electrons to the conduction band, 18 went to another place or bonding and 3 trapped their charge elsewhere in the film. The structure given was relaxed from a minimum of another search in this cell", "hydrogen_is": "a hydroxyl", "hydrogen": [{"nearest_O_Å": 0.973, "next_O_Å": 2.04, "between_those_O_Å": 2.86, "nearest_O's_metals": "Ga at 1.99 Å (5 O), Ga at 2.06 Å (5 O)", "Bader_charge_e": 0.59}], "trapped_electrons": {"of_the_highest_filled_level": "In with 4 O has 21% (and gains 0.66 e), Ga with 3 O has 16% (and gains 0.48 e)", "closest_of_those_metals": "In–Ga at 2.64 Å, against 3.34 in the perfect film"}, "from_the_chosen_site_Å": 2.96, "film's_change": {"furthest_move": "O by 1.50 Å", "move_over_0.5_Å": "2 O and 2 Ga", "bonds_broken": "1 In–O and 3 Ga–O", "bonds_made": "2 Ga–O"}, "atoms_within_3.5_Å_xyz": "H 0.00 0.00 0.00; O 0.57 -0.10 0.78; O -0.97 -1.12 -1.40; Ga -0.78 -0.03 2.34; O -2.33 0.76 0.34; Ga 1.41 1.65 1.22; In -0.49 -2.61 0.06; Ga 0.64 -1.06 -2.44; O -1.45 -1.68 1.65; O -0.31 1.83 2.14; Ga -2.56 -0.24 -1.20; O 0.50 0.89 -2.68; O 1.21 -2.41 -1.17; O -0.31 2.93 -0.53; O 2.45 1.85 -0.27; Ga -1.77 2.70 0.53; Ga 1.95 1.90 -2.06", "H's_wavenumbers_cm⁻¹": [3588, 912, 764], "trapped_electrons'_Kohn–Sham_level_eV": {"r²SCAN": -0.49, "HSE06": -1.13, "DD-PBE0": -2.15, "HISS": -1.68, "HSE06, relaxed": -1.24}, "formation_energy_eV": {"r²SCAN": 1.1, "HSE06": 0.85, "DD-PBE0": 0.39, "HISS": 0.6, "HSE06, relaxed": 0.8}, "of_which_the_images'_correction_in_r²SCAN_eV": 0.1, "to_add_for_a_free_energy_eV": {"for its H, against 0.05 bar of H₂": {"100 °C": 0.44}}, "relaxed_at_+1,_in_r²SCAN_at_the_lower_cutoff": {"over_the_form_given_at_+1_eV": 0.36, "film's_furthest_atom_from_its_first_place_Å": 1.18}}], "level_(+1/−1)_from_the_conduction_edge_eV": {"r²SCAN": 0.78, "HSE06": 0.58, "DD-PBE0": 0.08, "HISS": 0.12, "HSE06, relaxed": 0.53}, "that_level_with_each_form_at_−1_eV": {"searched as H⁻ on metal": {"r²SCAN": 0.88, "HSE06": 0.61, "DD-PBE0": 0.08, "HISS": 0.12, "HSE06, relaxed": 0.57}, "searched as a hydroxyl beside two trapped electrons": {"r²SCAN": 0.78, "HSE06": 0.58, "DD-PBE0": 0.11, "HISS": 0.29, "HSE06, relaxed": 0.53}}, "that_level_with_the_lower_forms_one_hop_away_eV": {"r²SCAN": 0.78, "HSE06": 0.58, "DD-PBE0": 0.11, "HISS": 0.29, "HSE06, relaxed": 0.53}, "stable_charge_at_the_conduction_edge,_before_any_hop": {"r²SCAN": "+1", "HSE06": "+1", "DD-PBE0": "+1", "HISS": "+1", "HSE06, relaxed": "+1"}, "those_methods_agree_on_it": true, "notes": ["At charge +1, the film doesn't go back once the defect is undone, but in r²SCAN stays 0.27 eV over where it began.", "In the first form at −1, the film doesn't go back once the defect is undone, but in r²SCAN stays 0.32 eV over where it began.", "In the second form at −1, the film doesn't go back once the defect is undone, but in r²SCAN stays 0.14 eV over where it began."], "note_on_the_runs": "A run of rough relaxations has up to four, with the time of all and the steps of the longest.", "run_times": ["rough r²SCAN relaxations of a search, in our DFT code, 21 runs (180 to 181 atoms): 43 to 632 s each on 8 vCPUs (AMD EPYC).", "relaxations with a learned potential, and not DFT, 2 runs (181 atoms): 7 s each on one shared H100.", "rough r²SCAN relaxations of a search, in our DFT code, 42 runs (180 to 181 atoms): 90 to 2,969 s each on 4 vCPUs (AMD EPYC, Intel Xeon).", "r²SCAN relaxation and single point, in our DFT code, 7 runs (180 to 181 atoms): 201 to 411 s each on 8 vCPUs (AMD EPYC, Intel Xeon).", "single points in HSE06, DD-PBE0, HISS, with the search for lower states, in our DFT code, 4 runs (180 to 181 atoms): 40 to 67 s each on one H100.", "HSE06 relaxation and single point, in our DFT code, 4 runs (180 to 181 atoms): 22 to 24 s each on one H100.", "r²SCAN force constants by finite differences, in our DFT code, 3 runs (181 atoms): 253 to 1,146 s each on 8 vCPUs (AMD EPYC, Intel Xeon).", "the molecule H₂ in each method, in our DFT code (2 atoms): 52 s on one H200.", "single points in r²SCAN, HSE06, DD-PBE0, HISS, with the search for lower states, in our DFT code (180 atoms): 133 s on one H100.", "single points in HSE06, with the search for lower states, in our DFT code (180 atoms): 40 s on one H100."]}